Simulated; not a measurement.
{"formula": "Ca4ZrTi3Si4O20", "space_group": "P-1", "property": "electronic permittivity and Born charges", "method": {"name": "HSE06 perturbation theory, with the ions held, on the structure from r²SCAN", "program": "dft", "known_error": "In our tests of HSE06 on 19 crystals without moments, the electronic permittivity was typically 2% from the measured one, and at worst 35% too low."}, "notes": ["The indices and the reflectance, at normal incidence, hold well below the gap and above the vibrations, and the polarisability is by Clausius and Mossotti's relation. A single permittivity is a mean over directions, and the single index and the reflectance follow from the mean electronic permittivity. The principal indices are listed lowest first, and the birefringence is their spread.", "Tensors have x along a and y in the plane of a and b, and a Born tensor is that of the atom at its site's listed position, with a row for each direction of the field. An element's sites are numbered in the structure's order.", "The structure's stability wasn't tested in HSE06.", "The remaining notes are on the crystal's structure and ground state.", "In a wide-gap oxide of Ti, V, Nb, Ta, Mo or W, the gap in r²SCAN is typically 0 to 15% below the measured edge of absorption, by our tests."], "values": {"electronic_permittivity": 3.65, "refractive_index": 1.91, "principal_refractive_indices": [1.854, 1.871, 2.004], "birefringence": 0.15, "reflectance_below_the_gap": 0.098, "electronic_polarisability_Å3_per_formula_unit": 42.3, "electronic_permittivity_tensor": [[3.49, -0.01, 0.05], [-0.01, 3.51, 0.17], [0.05, 0.17, 3.96]], "born_charges_e": [{"site": "Ca1", "mean": 2.42, "tensor": [[2.66, -0.09, -0.11], [-0.08, 2.53, -0.09], [-0.09, -0.12, 2.09]]}, {"site": "Ca2", "mean": 2.47, "tensor": [[2.56, -0.13, -0.11], [-0.17, 2.62, -0.06], [-0.22, -0.06, 2.22]]}, {"site": "Zr", "mean": 5.83, "tensor": [[4.66, 0, 0.43], [0.45, 5.08, 0.81], [0.66, -0.21, 7.76]]}, {"site": "Ti1", "mean": 5.83, "tensor": [[4.79, 0.06, 0.74], [0.6, 5.37, 0.92], [1.35, -0.05, 7.33]]}, {"site": "Ti2", "mean": 5.69, "tensor": [[5.07, 0.41, 0.45], [0.05, 4.98, 1.08], [-0.62, 1.25, 7.02]]}, {"site": "Si1", "mean": 3.57, "tensor": [[3.7, -0.27, -0.35], [-0.33, 3.48, -0.51], [0.2, 0.17, 3.52]]}, {"site": "Si2", "mean": 3.53, "tensor": [[3.64, -0.3, -0.55], [-0.33, 3.66, -0.6], [0.15, 0.16, 3.28]]}, {"site": "O1", "mean": -2.18, "tensor": [[-2.63, 0.39, -0.67], [0.29, -1.99, 0.31], [-0.69, 0.25, -1.91]]}, {"site": "O2", "mean": -2.25, "tensor": [[-2.99, -0.61, 0.84], [-0.56, -1.9, 0.46], [0.63, 0.25, -1.85]]}, {"site": "O3", "mean": -2.94, "tensor": [[-1.84, 0.1, -0.8], [0.11, -1.96, -1.44], [-0.7, -1.39, -5.01]]}, {"site": "O4", "mean": -2.25, "tensor": [[-1.64, -0.06, 0.23], [-0.13, -3.0, 0.93], [0.16, 0.91, -2.12]]}, {"site": "O5", "mean": -2.12, "tensor": [[-2.15, 0.49, 0.5], [0.53, -2.35, -0.53], [0.4, -0.55, -1.87]]}, {"site": "O6", "mean": -2.16, "tensor": [[-2.07, 0.39, 0.52], [0.51, -2.27, -0.58], [0.58, -0.6, -2.15]]}, {"site": "O7", "mean": -2.26, "tensor": [[-1.7, -0.16, 0.29], [-0.19, -3.24, 0.95], [0.11, 0.81, -1.82]]}, {"site": "O8", "mean": -3.01, "tensor": [[-1.9, 0.02, -1.0], [-0.05, -1.93, -1.52], [-1.06, -1.45, -5.21]]}, {"site": "O9", "mean": -2.22, "tensor": [[-2.89, -0.55, 0.75], [-0.47, -1.89, 0.39], [0.71, 0.26, -1.87]]}, {"site": "O10", "mean": -2.13, "tensor": [[-2.53, 0.36, -0.57], [0.31, -1.98, 0.33], [-0.58, 0.24, -1.86]]}]}, "structure": {"cell": {"a": 5.425, "b": 5.526, "c": 13.159, "alpha": 92.05, "beta": 92.8, "gamma": 106.16}, "sites": [["Ca", "2i", 0.0343, 0.6913, 0.372], ["Ca", "2i", 0.4828, 0.811, 0.1501], ["Zr", "1a", 0, 0, 0], ["Ti", "1h", 0.5, 0.5, 0.5], ["Ti", "2i", 0.2501, 0.2476, 0.2541], ["Si", "2i", 0.1946, 0.5588, 0.8676], ["Si", "2i", 0.3065, 0.9455, 0.62], ["O", "2i", 0.0901, 0.5037, 0.1937], ["O", "2i", 0.0954, 0.9541, 0.7047], ["O", "2i", 0.2185, 0.059, 0.1334], ["O", "2i", 0.2135, 0.3379, 0.9433], ["O", "2i", 0.2453, 0.6764, 0.5542], ["O", "2i", 0.2576, 0.8277, 0.932], ["O", "2i", 0.2901, 0.1719, 0.5461], ["O", "2i", 0.3023, 0.4417, 0.3771], ["O", "2i", 0.4003, 0.5462, 0.7816], ["O", "2i", 0.4125, 0.9919, 0.3172]], "relaxed_in": "r²SCAN", "starting_structure": "a calculated one from the Materials Project"}, "ground_state": {"method": "r²SCAN", "program": "dft", "energy_above_hull_meV_per_atom": 6, "magnetic_order": "none"}, "run_times": {"this_property": ["HSE06 single point (32 atoms, 9 k-points): 25 s on 16 vCPUs (Intel Xeon).", "HSE06 DFPT permittivity and Born charges with their ground state (32 atoms, 9 k-points, further k-points of its own for the field's response): 3.6 min on 16 vCPUs (Intel Xeon).", "Together these used 64 vCPU-minutes."]}}